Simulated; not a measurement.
{"formula": "BiInS2", "space_group": "C2/m", "property": "plasma frequency and Fermi velocity", "method": {"name": "r²SCAN+rVV10", "program": "The DFT code and BoltzTraP2 26.3.1", "known_error": "In our tests on 28 metals, its plasma frequencies missed the measured ones by 13% in the median and were mostly too high, most of all in the magnets Fe and FeSn, at 1.7 and 2.6 times the measured."}, "notes": ["BoltzTraP2 interpolated the bands from 761 irreducible k-points. The sums over the Fermi surface are at 300 K, without spin–orbit coupling. The plasma frequency is Drude's, unscreened. All electrons are taken to have one mean free path λ, which isn't calculated. Correlations that make electrons heavier are left out."], "caution": "Some of these results are doubtful; see the notes after them.", "values": {"plasma_frequency_eV": 0.74, "rms_fermi_velocity_1e5_m_per_s": 4.11, "resistivity_times_mean_free_path_1e-16_ohm_m2": 409, "lowest_plasma_frequency_eV": 0.43, "highest_plasma_frequency_eV": 0.95, "resistivity_times_mean_free_path_along_best_axis_1e-16_ohm_m2": 232, "resistivity_times_mean_free_path_along_worst_axis_1e-16_ohm_m2": null}, "structure": {"cell": {"a": 16.724, "b": 3.985, "c": 6.391, "beta": 91.28}, "sites": [["Bi", "4i", 0.2466, 0, 0.6824], ["In", "2a", 0, 0, 0], ["In", "2d", 0, 0.5, 0.5], ["S", "4i", 0.0852, 0, 0.6634], ["S", "4i", 0.4156, 0, 0.8277]], "relaxed_in": "r²SCAN+rVV10", "starting_structure": "a calculated one from the Alexandria database"}, "ground_state": {"method": "r²SCAN+rVV10", "program": "dft", "energy_above_hull_meV_per_atom": 32, "magnetic_order": "none"}, "notes_on_the_results": {"notes": ["The plasma frequency is 0.95 eV along b, 0.76 at 10° from the normal to the bc plane and 0.43 at 10° from c, with a root mean square of 0.74.", "The resistivity times λ is 232 × 10⁻¹⁶ Ω m² along b, 456 at 8° from the normal to the bc plane and 1200 at 8° from c, with a harmonic mean of 409. A product of over 999 isn't given as a value, since it is only rough, and the k-mesh's noise can make it far too low.", "In this method it has few carriers, whose number rests on a slight overlap of the bands, so these figures are only rough.", "The remaining notes are on the crystal's structure and ground state.", "Spin–orbit coupling takes the ground state's density of states at the Fermi level from 0.03 to 0.06 per eV per atom."]}, "run_times": {"this_property": ["r²SCAN+rVV10 single point with band energies, 5 runs (8 atoms, 240 k-points): from 10 s (bands at 104 k-points) to 33 s (bands at 761 k-points) on 16 vCPUs, summing to 92 s.", "BoltzTraP2, band interpolation and Boltzmann transport, 3 runs (8 atoms, 2 bands): from 3 s (104 irreducible k-points) to 4 s (761 irreducible k-points) on 4 vCPUs (AMD EPYC), summing to 10 s.", "Together these used 25 vCPU-minutes."]}}